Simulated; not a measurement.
{"formula": "La3CoInS7", "space_group": "P6_3", "property": "a calculation that gave no result", "of": {"calculation": "harmonic phonons", "settings": {"functional": "r2SCAN", "listed": true}}, "method": {"name": "harmonic phonons, for the crystal as relaxed in r²SCAN", "program": "dft"}, "notes": ["The remaining notes are on the crystal's structure and ground state.", "r²SCAN can choose the wrong magnetic order, or give one to a crystal that really has none."], "caution": "The crystal's structure or ground state is in some doubt; see the notes after the results.", "structure": {"cell": {"a": 10.155, "c": 6.353}, "sites": [["La", "6c", 0.1515, 0.3736, 0], ["Co", "2a", 0, 0, 0.1869], ["In", "2b", "1/3", "2/3", 0.5713], ["S", "2b", "1/3", "2/3", 0.193], ["S", "6c", 0.0822, 0.5669, 0.7372], ["S", "6c", 0.0942, 0.2243, 0.4191]], "relaxed_in": "r²SCAN", "starting_structure": "a measured one from the Crystallography Open Database"}, "ground_state": {"method": "r²SCAN", "program": "dft", "energy_above_hull_meV_per_atom": 29, "magnetic_order": "antiferromagnetic"}, "notes_on_the_results": {"notes": ["No spectrum is given, since one of its calculations didn't finish.", "The remaining notes are on the crystal's structure and ground state.", "In its magnetic order, a distortion shifts atoms by up to 0.02 Å, which is averaged out in the structure that is given.", "Without a U, the gap in r²SCAN of a compound with moments on an open d shell can be several times too narrow."]}, "run_times": {"this_calculation": ["r²SCAN single point, 23 runs (48 atoms, 48 k-points, spin-polarised): 4.2 to 13 min each on 16 vCPUs (AMD EPYC), summing to 2.8 h.", "r²SCAN single point, with its SCF unconverged, 6 runs (96 atoms, 24 k-points, spin-polarised): 2.9 to 4.3 h each on 16 vCPUs (AMD EPYC), summing to 21 h.", "r²SCAN single point, unfinished (96 atoms, 24 k-points, spin-polarised): 5.0 h on 16 vCPUs (AMD EPYC).", "Together these used 461 vCPU-hours."]}}